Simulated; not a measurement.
{"formula": "ZrS3", "space_group": "P2_1/m", "property": "one free layer's structure and bands, and the energy to peel it off the crystal", "method": {"name": "r²SCAN+rVV10, with HSE06 for the gap that is marked so", "program": "dft", "known_error": "In our tests its exfoliation energies lay within the wide scatter of measurements for three crystals and 35% under the one measurement for a fourth, the gaps of 11 monolayers were on average a fifth narrower than tunnelling spectra give on a substrate (which itself narrows them), and the ionisation energies of three dichalcogenides were within 0.15 eV of the usual values on a substrate, so that with the narrow gaps their affinities came out 0.4 to 0.6 eV too large, while wide-gap BN's ionisation energy was 1.5 eV too small. Those tests were all without HSE06."}, "notes": ["X lies along the layer's a, and Y along its b.", "The layer's values leave out spin–orbit coupling.", "The shortest contact between the crystal's layers is S–S.", "The layer was relaxed with about 14 Å of vacuum between its images, keeping its symmetry, and wasn't tested for distortions or unstable vibrations. Its cell is converged to about 0.3% by its stress, with any steps made between relaxations in fixed cells.", "The space group and the ground state are the bulk crystal's, as are the sizes of the errors in the later notes, though their warnings about the method hold for the layer too.", "The remaining notes are on the crystal's structure and ground state.", "The gap in r²SCAN+rVV10 is typically 20 to 30% too narrow, by our tests."], "caution": "Some of these results are doubtful; see the notes after them.", "structure": {"free_layer": {"layer_group_in_its_standard_setting": "pmmn", "cell": {"a": 3.637, "b": 5.147, "gamma": 90.0}, "columns": ["element", "x", "y", "height_Å"], "atoms": [["Zr", 0.75, 0.25, -1.384], ["Zr", 0.25, 0.75, 1.384], ["S", 0.25, 0.0489, -2.953], ["S", 0.25, 0.4511, -2.953], ["S", 0.75, 0.75, -0.484], ["S", 0.25, 0.25, 0.484], ["S", 0.75, 0.5489, 2.953], ["S", 0.75, 0.9511, 2.953]], "relaxed_in": "r²SCAN+rVV10"}, "bulk_crystal": {"cell": {"a": 5.147, "b": 3.637, "c": 9.014, "beta": 97.38}, "sites": [["Zr", "2e", 0.2153, 0.25, 0.3453], ["S", "2e", 0.0274, 0.25, 0.8284], ["S", "2e", 0.626, 0.25, 0.8316], ["S", "2e", 0.7375, 0.25, 0.4456]], "relaxed_in": "r²SCAN+rVV10", "starting_structure": "a calculated one from the Materials Project"}}, "values": {"exfoliation_energy_meV_per_Å2": 20.1, "exfoliation_energy_meV_per_atom": 47, "layer_band_gap_eV": 1.49, "layer_gap_is_direct": null, "layer_least_direct_gap_eV": 1.53, "layer_least_direct_gap_at": "Γ", "layer_band_gap_hse06_eV": 2.03, "layer_ionisation_energy_eV": 6.31, "layer_electron_affinity_eV": 4.82, "layer_magnetic_order": "none", "layer_thickness_between_outermost_nuclei_Å": 5.91, "layer_strain_when_freed_percent": 0.0, "layer_spacing_in_the_crystal_Å": 8.94, "shortest_contact_between_layers_Å": 3.63}, "ground_state": {"method": "r²SCAN+rVV10", "program": "dft", "energy_above_hull_meV_per_atom": 0, "magnetic_order": "none"}, "notes_on_the_results": {"notes": ["The layer's gap comes out indirect, with its valence top at a point 0.4 of the way from Γ to Y and its conduction bottom at Γ, but by under 0.1 eV, too little for the method to settle.", "In HSE06, by the DFT code, at the same positions and without spin–orbit coupling, the layer's gap is 2.03 eV, direct or nearly so. The crystal's gap in HSE06 is 1.98 eV."]}, "run_times": {"this_property": ["r²SCAN+rVV10 single point, 8 runs (8 atoms): from 7 s (105 k-points) to 20 s (35 k-points, cell with vacuum) on 4 vCPUs, summing to 1.7 min.", "r²SCAN+rVV10 relaxation in a fixed cell, 3 runs (8 atoms, 35 k-points, cell with vacuum, 4 steps): 27 to 60 s each on 16 vCPUs, summing to 2.2 min.", "r²SCAN+rVV10 single point with band energies (8 atoms, 35 k-points, bands at 59 k-points, cell with vacuum): 8 s on 16 vCPUs (Intel Xeon).", "r²SCAN+rVV10 single point with band energies (8 atoms, 35 k-points, bands at 18 k-points, cell with vacuum): 20 s on 4 vCPUs (Intel Xeon).", "HSE06 single point with band energies, 2 runs (8 atoms): 45 s (96 k-points, bands at 3 k-points) and 1.8 min (50 k-points, bands at 1 k-point) on 16 vCPUs.", "Together these used 85 vCPU-minutes."]}}